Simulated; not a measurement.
{"formula": "C6H8FeKN3O10", "space_group": "P2/c", "property": "orbital make-up of the electronic states", "method": {"name": "r²SCAN+U+rVV10 (U = 2.5 eV on Fe), with Löwdin's projections of the states", "program": "our DFT code", "known_error": "In our tests on eleven compounds of Cr to Ni, VASP's U, which acts on other orbitals than our DFT code's, gave the d states 1 to 9 points more of the valence edge, in one made the lowest empty state another band's, and moved the d states' centre up by up to 0.4 eV and the anion's p down by up to 0.6 in the five where those were compared, while another choice of orbitals often changes a share by 10 to 60% of itself."}, "notes": ["Our DFT code projects the states on free atoms' orbitals, made orthogonal by Löwdin's method, and our own script averages over energy, so counts and shares are approximate.", "A shell's centre is the mean energy of the middle 80% of its filled states, over all its element's atoms, and its marks are the means around their 10% and 90% points. Its count includes its share of the bonds, so a formally empty shell has one too.", "Energies are from the valence-band top, and states are counted down to −12 eV, or −17 for K 3p. A shell may have gaps between its marks, so its centre is a mean and needn't be a level. Weight in a distant band can pull a mark far out, and the centre too.", "The U lowers the filled states of the shell that it acts on and raises the empty ones, so these figures depend on its size.", "The shares of the highest filled and the lowest empty state are means over any states that are degenerate with them. Those within 0.3 eV can differ, since a flatter band nearby can outweigh that state.", "The rest of the states lies in shells that aren't named, such as most elements' outer s, or in no orbital, as between the atoms. Most metals' empty p shells aren't projected on, so their neighbours' counts and shares take in part of that weight.", "The remaining notes are on the crystal's structure and ground state.", "In our tests on oxides, the gap in r²SCAN with a U missed measured ones by 0.5 eV on average, and was about as often too wide as too narrow.", "r²SCAN+U+rVV10 can choose the wrong magnetic order, or give one to a crystal that really has none."], "caution": "Some of these results are doubtful; see the notes after them.", "values": {"filled_shells": {"K 3p": {"electrons_per_atom": 6.0, "centre_eV": -12.38, "lower_mark_eV": -12.5, "upper_mark_eV": -12.3}, "Fe 3d": {"electrons_per_atom": 6.1, "centre_eV": -3.61, "lower_mark_eV": -6.4, "upper_mark_eV": -0.3}, "C 2p": {"electrons_per_atom": 1.9, "centre_eV": -7.19, "lower_mark_eV": -11.0, "upper_mark_eV": -3.5}, "O 2p": {"electrons_per_atom": 4.8, "centre_eV": -4.64, "lower_mark_eV": -8.6, "upper_mark_eV": -2.1}, "N 2p": {"electrons_per_atom": 3.4, "centre_eV": -5.46, "lower_mark_eV": -9.9, "upper_mark_eV": -2.5}, "H 1s": {"electrons_per_atom": 0.4, "centre_eV": -8.39, "lower_mark_eV": -9.3, "upper_mark_eV": -5.4}}, "shares_within_0.3_eV_of_the_valence_band_top_percent": {"Fe 3d": 83, "C 2p": 10, "O 2p": 4, "N 2p": 2, "the rest": 1}, "shares_within_0.3_eV_of_the_conduction_band_bottom_percent": {"C 2p": 45, "N 2p": 33, "O 2p": 16, "Fe 3d": 3, "the rest": 3}, "shares_of_the_highest_filled_state_percent": {"Fe 3d": 84, "C 2p": 9, "O 2p": 4, "N 2p": 1, "the rest": 1}, "shares_of_the_lowest_empty_state_percent": {"C 2p": 48, "N 2p": 31, "O 2p": 14, "Fe 3d": 3, "the rest": 3}}, "structure": {"cell": {"a": 6.964, "b": 8.782, "c": 10.101, "beta": 106.57}, "sites": [["K", "2e", 0, 0.06, 0.25], ["Fe", "2f", 0.5, 0.929, 0.25], ["C", "2f", 0.5, 0.2176, 0.25], ["C", "2f", 0.5, 0.3892, 0.25], ["C", "4g", 0.2844, 0.2952, 0.8973], ["C", "4g", 0.3972, 0.39, 0.8189], ["O", "4g", 0.1123, 0.288, 0.4363], ["O", "4g", 0.1982, 0.3631, 0.971], ["O", "4g", 0.2459, 0.0461, 0.5782], ["O", "4g", 0.2941, 0.1526, 0.8776], ["O", "4g", 0.4007, 0.149, 0.3178], ["N", "2f", 0.5, 0.6905, 0.25], ["N", "4g", 0.3911, 0.4598, 0.3212], ["H", "4g", 0.007, 0.3359, 0.468], ["H", "4g", 0.1963, 0.3646, 0.4107], ["H", "4g", 0.2053, 0.1426, 0.525], ["H", "4g", 0.2686, 0.03, 0.013]], "relaxed_in": "r²SCAN+U+rVV10 (U = 2.5 eV on Fe)", "starting_structure": "a measured one from the Crystallography Open Database"}, "ground_state": {"method": "r²SCAN+U+rVV10", "program": "our DFT code", "energy_above_hull_meV_per_atom": 115, "magnetic_order": "antiferromagnetic"}, "notes_on_the_results": {"notes": ["What a shell has below the lowest energy that is counted, as in the 2s bands of N, O and F, is left out, so its count can be short. That limit may run through a band here, so the marks and centres of C 2p may depend on it.", "The highest energy at which K 3p holds most of the states is −12.29 eV, and the next band begins 0.35 eV above that.", "The remaining notes are on the crystal's structure and ground state.", "The electrons with a U may settle in several states, and this is the lowest that a search found in this cell."]}, "run_times": {"this_property": ["Our DFT code, r²SCAN+U+rVV10 single point with density of states (116 atoms, 3×3×3 k-mesh, 6×6×6 k-mesh for the density of states, spin-polarised): 18 min on 16 vCPUs (AMD EPYC)."]}}